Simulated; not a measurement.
{"formula": "Cu2InAlTe4", "space_group": "I-42m", "property": "shifts of the vibrations at Γ with pressure", "method": {"name": "harmonic modes at Γ, from force constants by displacements in r²SCAN+rVV10, in cells with 2% less and more volume, with the shape and atoms relaxed", "program": "The DFT code, with our own scripts for the modes and their slopes", "known_error": "In our tests on 14 insulators without moments, half of 62 measured slopes, all under 10 cm⁻¹ per GPa, were met within 0.4, and nine in ten within 1.1."}, "notes": ["A Grüneisen parameter is −d ln ν/d ln V, and a slope is that times the frequency over the bulk modulus, both at zero pressure and 0 K.", "In our tests, two codes' Grüneisen parameters differed by up to 0.15 for lines above 170 cm⁻¹, and mostly by up to 0.4 for those from 90 to 150, and none under 90 was compared. For a line near 90 cm⁻¹ that pressure softens fast, they were −5.9 and −4.4.", "Polar modes are taken at their transverse frequencies.", "The values leave out spin–orbit coupling.", "The remaining notes are on the crystal's structure and ground state.", "r²SCAN+rVV10 puts Cu's and Ag's filled d levels too high, so such a compound's gap is typically 0.6 to 1.1 eV too narrow, and can close.", "With spin–orbit coupling a gap in r²SCAN+rVV10 is usually too narrow, so it needn't be nearer the real one than the gap without."], "structure": {"cell": {"a": 6.1, "c": 12.197}, "sites": [["Cu", "4d", 0, 0.5, 0.25], ["In", "2a", 0, 0, 0], ["Al", "2b", 0, 0, 0.5], ["Te", "8i", 0.2372, 0.2372, 0.3638]], "relaxed_in": "r²SCAN+rVV10", "starting_structure": "a calculated one from the Alexandria database"}, "values": {"highest_mode_slope_cm-1_per_GPa": 8.5, "highest_mode_gruneisen_parameter": 1.43, "least_gruneisen_parameter_of_modes_from_50_cm-1": -1.9, "modes": [{"frequency_cm-1": 50, "symmetry": "E", "allowed_in": "Raman and infrared", "gruneisen_parameter": -1.9, "slope_cm-1_per_GPa": -1.7, "kinetic_energy_and_motion": "Te 52%, In 25%, Cu 21%"}, {"frequency_cm-1": 64, "symmetry": "B1", "allowed_in": "Raman", "gruneisen_parameter": -0.2, "slope_cm-1_per_GPa": -0.3, "kinetic_energy_and_motion": "Cu 59%, Te 41%"}, {"frequency_cm-1": 72, "symmetry": "B2", "allowed_in": "Raman and infrared", "gruneisen_parameter": -0.2, "slope_cm-1_per_GPa": -0.3, "kinetic_energy_and_motion": "Te 54%, In 37%"}, {"frequency_cm-1": 80, "symmetry": "E", "allowed_in": "Raman and infrared", "gruneisen_parameter": -0.4, "slope_cm-1_per_GPa": -0.5, "kinetic_energy_and_motion": "Te 64%, Cu 25%"}, {"frequency_cm-1": 133, "symmetry": "A2", "allowed_in": "neither Raman nor infrared", "gruneisen_parameter": 1.8, "slope_cm-1_per_GPa": 4.2, "kinetic_energy_and_motion": "Te 100%"}, {"frequency_cm-1": 134, "symmetry": "A1", "allowed_in": "Raman", "gruneisen_parameter": 1.4, "slope_cm-1_per_GPa": 3.2, "kinetic_energy_and_motion": "Te 100%"}, {"frequency_cm-1": 142, "symmetry": "B2", "allowed_in": "Raman and infrared", "gruneisen_parameter": 2.3, "slope_cm-1_per_GPa": 5.9, "kinetic_energy_and_motion": "Cu 82%, Te 16%; stretches Cu–Te"}, {"frequency_cm-1": 147, "symmetry": "A1", "allowed_in": "Raman", "gruneisen_parameter": 1.5, "slope_cm-1_per_GPa": 3.9, "kinetic_energy_and_motion": "Te 100%"}, {"frequency_cm-1": 149, "symmetry": "E", "allowed_in": "Raman and infrared", "gruneisen_parameter": 2.1, "slope_cm-1_per_GPa": 5.6, "kinetic_energy_and_motion": "Cu 64%, In 20%, Te 15%; stretches Cu–Te"}, {"frequency_cm-1": 169, "symmetry": "E", "allowed_in": "Raman and infrared", "gruneisen_parameter": 1.9, "slope_cm-1_per_GPa": 5.8, "kinetic_energy_and_motion": "Te 50%, In 34%, Cu 16%"}, {"frequency_cm-1": 170, "symmetry": "B1", "allowed_in": "Raman", "gruneisen_parameter": 2.43, "slope_cm-1_per_GPa": 7.4, "kinetic_energy_and_motion": "Te 59%, Cu 41%; stretches Cu–Te"}, {"frequency_cm-1": 172, "symmetry": "E", "allowed_in": "Raman and infrared", "gruneisen_parameter": 2.6, "slope_cm-1_per_GPa": 8.0, "kinetic_energy_and_motion": "Cu 57%, Te 41%; stretches Cu–Te"}, {"frequency_cm-1": 180, "symmetry": "B2", "allowed_in": "Raman and infrared", "gruneisen_parameter": 1.5, "slope_cm-1_per_GPa": 4.8, "kinetic_energy_and_motion": "Te 54%, In 46%"}, {"frequency_cm-1": 289, "symmetry": "E", "allowed_in": "Raman and infrared", "gruneisen_parameter": 1.39, "slope_cm-1_per_GPa": 7.2, "kinetic_energy_and_motion": "Al 87%; stretches Al–Te"}, {"frequency_cm-1": 332, "symmetry": "B2", "allowed_in": "Raman and infrared", "gruneisen_parameter": 1.43, "slope_cm-1_per_GPa": 8.5, "kinetic_energy_and_motion": "Al 88%; stretches Al–Te"}], "bulk_modulus_GPa": 56, "percent_change_of_axes_for_1_percent_of_volume": {"a": 0.34, "c": 0.32}}, "ground_state": {"method": "r²SCAN+rVV10", "program": "dft", "energy_above_hull_meV_per_atom": 3, "magnetic_order": "none"}, "notes_on_the_results": {"notes": ["A separate calculation of its harmonic spectrum, by frozen waves, found no imaginary mode at its own wavevectors."]}, "run_times": {"this_property": ["r²SCAN+rVV10 relaxation in a fixed cell, 5 runs (8 atoms, 200 k-points): from 8 s (1 step) to 13 s (3 steps) on 16 vCPUs (AMD EPYC), summing to 47 s.", "r²SCAN+rVV10 finite-difference Γ-point phonons with their ground state, 4 runs (8 atoms): from 78 s (200 k-points) to 6.8 min (800 k-points) on 16 vCPUs (Intel Xeon), summing to 19 min.", "Together these used 5.3 vCPU-hours."]}}